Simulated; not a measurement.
{"formula": "Hf5PtZn4", "space_group": "P4/mmm", "property": "relaxed structure and formation energy", "method": {"name": "r²SCAN", "program": "dft", "known_error": "On alloys and other crystals with few anions or none in our tests, it missed measured formation enthalpies by 0.05 eV per atom and volumes by 1.5% on average. Its competing phases and elements may have used any of our builds. Put on one zero, their energies agreed within 0.13 meV per atom in nine of ten, but about one magnetic run in fifty ended in another state."}, "notes": ["A learned potential took the relaxation's first steps, and DFT finished it. No distortion of lower symmetry was looked for, except any that an order of spins or orbitals brings, so the crystal may be unstable against one.", "The values with spin–orbit coupling rest on a further run, with no atom moved. All the others leave it out.", "The hull is built from a list of measured and predicted phases of these elements, in the same method. Most of those were relaxed by a learned potential and then loosely by DFT, which in a few left the potential's cell as it was.", "In our tests the cohesive energies of 22 transition metals missed by 0.4 eV per atom on average, and a compound carries its elements' errors in proportion.", "The states at the Fermi level are averaged over about 0.1 eV.", "A label such as Hf1 counts that element's sites, in the structure's order.", "The formation energy is relative to hcp Hf, fcc Pt and hcp Zn.", "Our list of phases has no other structure of this formula, so none was compared."], "values": {"formation_energy_eV_per_atom": -0.386, "energy_above_hull_meV_per_atom": 55, "cohesive_energy_eV_per_atom": 4.72, "band_gap_eV": 0.0, "states_at_fermi_level_per_eV_per_atom": 0.5, "unenhanced_sommerfeld_coefficient_mJ_per_K2_per_mol_of_atoms": 1.19, "density_g_per_cm3": 12.61, "volume_Å3_per_atom": 17.76, "magnetic_order": "none", "formation_energy_with_spin_orbit_eV_per_atom": -0.386, "band_gap_with_spin_orbit_eV": 0.0, "states_at_fermi_level_with_spin_orbit_per_eV_per_atom": 0.47, "dimensions_of_bonding": 3, "is_polar": false, "nearest_neighbours_Å": {"Hf–Zn": 2.83, "Hf–Pt": 2.84}, "neighbours": {"Hf1": "8 Zn at 2.84 Å and 6 Hf (2 at 3.22 and 4 at 3.32 Å)", "Hf2": "8 Zn (4 at 2.83 and 4 at 2.85 Å) and 6 Hf (1 at 3.22, 1 at 3.23 and 4 at 3.32 Å)", "Hf3": "4 Pt at 2.84 Å, 4 Zn at 2.87 Å and 6 Hf (1 at 3.21, 1 at 3.23 and 4 at 3.32 Å)", "Pt": "8 Hf at 2.84 Å, 2 Zn at 3.26 Å and 4 Pt at 3.32 Å", "Zn1": "8 Hf (4 at 2.84 and 4 at 2.85 Å) and 6 Zn (1 at 3.19, 1 at 3.21 and 4 at 3.32 Å)", "Zn2": "8 Hf (4 at 2.83 and 4 at 2.87 Å), 5 Zn (1 at 3.19 and 4 at 3.32 Å) and 1 Pt at 3.26 Å"}, "lowest_mixture_of_other_formulas": [{"formula": "Hf6Zn7", "space_group": "R-3m", "share_of_atoms": 0.65, "formation_energy_eV_per_atom": -0.256, "structure_is_from": "OQMD"}, {"formula": "HfPt", "space_group": "Cmcm", "share_of_atoms": 0.2, "formation_energy_eV_per_atom": -1.221, "structure_is_from": "the Materials Project"}, {"formula": "Hf2Zn", "space_group": "I4/mmm", "share_of_atoms": 0.15, "formation_energy_eV_per_atom": -0.202, "structure_is_from": "the Materials Project"}], "energy_above_that_mixture_meV_per_atom": 55}, "structure": {"cell": {"a": 3.32, "c": 16.114}, "sites": [["Hf", "1a", 0, 0, 0], ["Hf", "2g", 0, 0, 0.1997], ["Hf", "2g", 0, 0, 0.4003], ["Pt", "1d", 0.5, 0.5, 0.5], ["Zn", "2h", 0.5, 0.5, 0.0997], ["Zn", "2h", 0.5, 0.5, 0.2978]], "relaxed_in": "r²SCAN", "before_relaxation": {"source": "a calculated one from the Alexandria database", "space_group": "P4/mmm", "cell": {"a": 3.343, "c": 16.21}, "sites": [["Hf", "1a", 0, 0, 0], ["Hf", "2g", 0, 0, 0.2003], ["Hf", "2g", 0, 0, 0.401], ["Pt", "1d", 0.5, 0.5, 0.5], ["Zn", "2h", 0.5, 0.5, 0.1], ["Zn", "2h", 0.5, 0.5, 0.2984]]}}, "notes_on_the_results": {"notes": ["No lower state came from starting with parallel or opposed spins."]}, "run_times": {"relaxation_and_ground_state": ["The learned potential PET-MAD, first guess at the structure, which DFT may not use (10 atoms): 16 s on 4 vCPUs (AMD EPYC).", "r²SCAN single point, 7 runs (10 atoms): from 12 s (256 k-points, light settings) to 38 s (256 k-points, spin-polarised, light settings) on 4 vCPUs (Intel Xeon), summing to 2.7 min.", "r²SCAN single point, 4 runs (20 atoms, 128 k-points, spin-polarised, light settings): 11 to 27 s each on 16 vCPUs, summing to 80 s.", "r²SCAN relaxation, 2 runs (10 atoms, 5 steps): 11 s (484 k-points) and 12 s (256 k-points) on 16 vCPUs (AMD EPYC).", "r²SCAN single point with band energies (10 atoms, 288 k-points, bands at 141 k-points): 11 s on 16 vCPUs (AMD EPYC).", "r²SCAN single point with density of states (10 atoms, 98 k-points, 784-point k-mesh for the density of states): 19 s on 4 vCPUs (Intel Xeon).", "r²SCAN+SOC single point with density of states (10 atoms, 98 k-points, 784-point k-mesh for the density of states): 24 s on 16 vCPUs (Intel Xeon).", "Together these used 50 vCPU-minutes."]}}